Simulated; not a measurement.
{"formula": "LiCa2NS", "space_group": "P4/mmm", "property": "spin–orbit splittings at the band edges", "method": {"name": "r²SCAN with spin–orbit coupling", "program": "dft", "known_error": "In our tests on 11 semiconductors with no atom heavier than tellurium, r²SCAN's split-off energies were typically 5% under the measured ones (in Carrier and Wei, arXiv:cond-mat/0403409), while its gaps are usually too narrow, and its spin splittings have had only one test against measurement (Sakano et al., arXiv:1205.3005)."}, "notes": ["The bands, and so the gap, were made self-consistent with spin–orbit coupling, with no atom moved.", "The crystal has an inversion, which with time reversal keeps every level twofold, so no band's spins are split.", "The remaining notes are on the crystal's structure and ground state.", "The gap in r²SCAN is typically 20 to 30% too narrow, by our tests."], "values": {"r²SCAN_gap_without_the_coupling_eV": 1.38, "r²SCAN_gap_with_the_coupling_eV": 1.38, "valence_top_at": "Γ", "conduction_bottom_at": "Γ", "valence_spin_splitting_meV": 0, "valence_spin_splitting_coefficient_α_eV_Å": 0, "conduction_spin_splitting_meV": 0, "conduction_spin_splitting_coefficient_α_eV_Å": 0}, "structure": {"cell": {"a": 4.745, "c": 3.895}, "sites": [["Li", "1a", 0, 0, 0], ["Ca", "2e", 0, 0.5, 0.5], ["N", "1b", 0, 0, 0.5], ["S", "1c", 0.5, 0.5, 0]], "relaxed_in": "r²SCAN", "starting_structure": "a calculated one from the Alexandria database"}, "ground_state": {"method": "r²SCAN", "program": "dft", "energy_above_hull_meV_per_atom": 35, "magnetic_order": "none"}, "notes_on_the_results": {"notes": ["Without the coupling, neither edge is a threefold level that lies clear of the other bands, so no split-off energy is given."]}, "run_times": {"this_property": ["r²SCAN+SOC single point with band energies (5 atoms, 96 k-points, with a search for the band edges over many further k-points): 5 s on 16 vCPUs (Intel Xeon)."]}}